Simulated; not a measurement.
{"formula": "Bi2Sn2Te2S3", "space_group": "P-3m1", "property": "electronic permittivity and Born charges", "method": {"name": "HSE06 perturbation theory, with the ions held, on the structure from r²SCAN+rVV10", "program": "dft", "known_error": "In our tests of HSE06 on 19 crystals without moments, the electronic permittivity was typically 2% from the measured one, and at worst 35% too low."}, "notes": ["The remaining notes are on the crystal's structure and ground state.", "The ground state's two gaps alone don't show whether spin–orbit coupling has inverted the bands.", "Without spin–orbit coupling, the gap in r²SCAN+rVV10 of a compound of Pb, Bi or Po can be far wider than the real one, as it is in PbTe and Bi₂Te₃.", "With spin–orbit coupling a gap in r²SCAN+rVV10 is usually too narrow, unless the bands are inverted, so it needn't be nearer the real one than the gap without."], "caution": "Some of these results are doubtful; see the notes after them.", "structure": {"cell": {"a": 4.193, "c": 16.81}, "sites": [["Bi", "2c", 0, 0, 0.2983], ["Sn", "2d", "1/3", "2/3", 0.0969], ["Te", "2d", "1/3", "2/3", 0.4055], ["S", "1a", 0, 0, 0], ["S", "2d", "1/3", "2/3", 0.8081]], "relaxed_in": "r²SCAN+rVV10", "starting_structure": "a calculated one, made by putting other elements into a structure from the Materials Project or the Crystallography Open Database and relaxing it with the learned potential PET-OMat"}, "values": {"electronic_permittivity": null, "refractive_index": null, "principal_refractive_indices": null, "birefringence": null, "reflectance_below_the_gap": null, "electronic_polarisability_Å3_per_formula_unit": null, "electronic_permittivity_tensor": null, "born_charges_e": null}, "ground_state": {"method": "r²SCAN+rVV10", "program": "dft", "energy_above_hull_meV_per_atom": 45, "magnetic_order": "none"}, "notes_on_the_results": {"notes": ["The numbers that follow are only as calculated, and are too unsure to count as results. The response to a field didn't converge with the k-points of our usual mesh, and no finer one was run.", "Electronic permittivity ε∞, with the ions held: 19.07 in the plane of a and b and 13.63 along c, with a mean of 17.26. Well below the gap and above the vibrations, the mean gives a refractive index of 4.154, and the birefringence is 0.675, with the lower index for a field along c.", "Born charges in e, as means over directions: Bi +5.20 (principal values +2.98, +6.31 and +6.31), Sn +4.69 (principal values +3.07, +5.50 and +5.50), Te −2.48 (principal values −3.29, −3.29 and −0.87), S1 −4.69 (principal values −5.45, −5.45 and −3.16), S2 −5.07 (principal values −5.80, −5.80 and −3.60).", "Where the gap without exact exchange is narrow or closed, as it is here, HSE06's electronic permittivity can be far off.", "Spin–orbit coupling more than halves the gap in r²SCAN+rVV10, so these values, which leave it out, may be far off.", "The structure's stability wasn't tested in HSE06. In r²SCAN+rVV10 a vibration at Γ is imaginary, at 32i cm⁻¹.", "The remaining notes are on the crystal's structure and ground state.", "The crystal's relaxation moved far from the starting structure."]}, "run_times": {"this_property": ["HSE06 single point (9 atoms, 36 k-points): 19 s on 16 vCPUs (Intel Xeon).", "HSE06 DFPT permittivity and Born charges with their ground state (9 atoms, 36 k-points): 5.6 min on 32 vCPUs (Intel Xeon).", "Together these used 3.1 vCPU-hours."]}}